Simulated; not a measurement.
{"formula": "ScRuSi", "space_group": "P-62m", "property": "vacancy", "of": {"defect": "Ru vacancy", "charge": 0}, "method": {"name": "r²SCAN supercell, relaxed in a fixed cell", "program": "dft", "known_error": "In 25 pure metals the vacancy's energy was 0.3 eV from the measured one on average and up to 1.1 eV off; no alloy or metallic compound was checked, and of magnetic compounds only two oxides, whose O vacancies were 0.3 and 0.9 eV too high."}, "notes": ["It is in a supercell of 54 atoms that repeats every 9.6 Å.", "In the compound the chemical potential of Ru is at most its element's, and wherever it is lower, the vacancy costs less by as much."], "caution": "The crystal's structure or ground state is in some doubt; see the notes after the results.", "values": {"formation_energy_with_its_atom_put_in_its_element_eV": 2.65, "the_same_with_no_atom_moved_eV": 3.0, "element_as": "hcp Ru (space group P6_3/mmc)", "change_of_net_moment_muB": 0.0}, "structure": {"cell": {"a": 6.894, "c": 3.357}, "sites": [["Sc", "3f", 0.4009, 0, 0], ["Ru", "3g", 0.7484, 0, 0.5], ["Si", "1a", 0, 0, 0], ["Si", "2d", "1/3", "2/3", 0.5]], "relaxed_in": "r²SCAN", "starting_structure": "a calculated one from the Materials Project"}, "ground_state": {"method": "r²SCAN", "program": "dft", "energy_above_hull_meV_per_atom": 0, "magnetic_order": "none"}, "notes_on_the_results": {"notes": ["Relaxing moves the nearest atoms: 4 Si by between 0.14 Å inwards and 0.11 Å outwards.", "A learned potential (PET-OMat) gave DFT its first guess, and found no other low minimum by pushing the atoms around this vacancy.", "The remaining notes are on the crystal's structure and ground state.", "Learned potentials relaxed some other structures of this formula and put them higher, and DFT didn't calculate them, so one may still be lower."]}, "run_times": {"this_property": ["The learned potential PET-OMat, relaxations of a supercell with a vacancy (53 atoms, 1 defect position): 25 s on 16 vCPUs (AMD EPYC).", "r²SCAN relaxation in a fixed cell, 2 runs (3×3×3 k-mesh): 42 s (54 atoms, 4 steps) and 87 s (53 atoms, 5 steps) on 16 vCPUs.", "r²SCAN single point, 5 runs: from 27 s (53 atoms, 3×3×3 k-mesh) to 2.1 min (53 atoms, 175 k-points) on 16 vCPUs (AMD EPYC), summing to 5.3 min.", "r²SCAN single point (9 atoms, 162 k-points): 10 s on 4 vCPUs (AMD EPYC).", "Together these used 2.1 vCPU-hours.", "Its runs, timed or not, include those on the perfect crystal, but not any shared ones behind its element's energy."]}}